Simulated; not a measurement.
{"formula": "Cs2CdGe3Se8", "space_group": "P2_12_12_1", "property": "relaxed structure and ground state", "method": {"name": "r²SCANh", "program": "dft", "in_general": "The crystal is relaxed with density functional theory in a plane-wave PAW code, using r²SCANh, a hybrid of r²SCAN with a tenth of exact exchange, with spin. DFT starts from a learned potential's guess (PET-MAD or PET-OMat) where that lies near the starting structure, and from the starting structure too where the guess goes far. A few collinear magnetic orders are tried wherever a moment survives, and the relaxation keeps the starting symmetry unless such an order lowers it. All this is at 0 K, for perfectly ordered crystals, without zero-point energy, spin–orbit coupling, a Hubbard U or long-range dispersion forces. Here r²SCAN relaxes each crystal first and searches its magnetic orders. r²SCANh then relaxes it again on a coarser k-mesh, and its energy is corrected to the usual mesh by the change that r²SCAN shows between the two. That leaves an error of about 2 meV per atom in an insulator, and up to 20 in a metal. Where both functionals give a crystal no moments and a gap of over 0.15 eV, and r²SCAN shows that the coarser mesh displaces its structure, that is corrected in the same way."}, "structure": {"cell": {"a": 7.79, "b": 13.219, "c": 17.928}, "sites": [["Cs", "4a", 0.2236, 0.1995, 0.3486], ["Cs", "4a", 0.2449, 0.1245, 0.947], ["Cd", "4a", 0.0184, -0.002, 0.652], ["Ge", "4a", 0.0208, 0.5299, 0.3454], ["Ge", "4a", 0.2323, 0.5512, 0.6771], ["Ge", "4a", 0.2425, 0.5538, 0.0179], ["Se", "4a", -0.0007, 0.9206, 0.2625], ["Se", "4a", 0.0038, 0.4123, 0.4487], ["Se", "4a", 0.0045, 0.1227, 0.7676], ["Se", "4a", 0.0098, 0.1156, 0.5311], ["Se", "4a", 0.2087, 0.3776, 0.6393], ["Se", "4a", 0.222, 0.1312, 0.1515], ["Se", "4a", 0.2336, 0.3796, 0.0542], ["Se", "4a", 0.2397, 0.3681, 0.8434]], "relaxed_in": "r²SCANh", "starting_structure": "a measured one from the Crystallography Open Database", "before_relaxation": {"space_group": "P2_12_12_1", "cell": {"a": 7.705, "b": 12.682, "c": 17.821}, "sites": [["Cs", "4a", 0.2319, 0.1877, 0.3469], ["Cs", "4a", 0.2455, 0.1227, 0.9483], ["Cd", "4a", 0.0206, 0.0009, 0.6529], ["Ge", "4a", 0.0205, 0.527, 0.3455], ["Ge", "4a", 0.2355, 0.5508, 0.6759], ["Ge", "4a", 0.2397, 0.5618, 0.0166], ["Se", "4a", 0.002, 0.9136, 0.2626], ["Se", "4a", 0.0029, 0.4026, 0.4477], ["Se", "4a", 0.0079, 0.1244, 0.7716], ["Se", "4a", 0.0149, 0.1254, 0.5337], ["Se", "4a", 0.2187, 0.3691, 0.6398], ["Se", "4a", 0.2219, 0.1349, 0.1502], ["Se", "4a", 0.2316, 0.3803, 0.0514], ["Se", "4a", 0.2381, 0.3667, 0.8421]]}}, "values": {"volume_Å3_per_atom": 32.97, "density_g_per_cm3": 4.42, "formation_energy_eV_per_atom": -0.782, "band_gap_eV": 2.59, "least_direct_gap_eV": 2.59, "magnetic_order": "none"}, "measured": ["Measured at an unlisted temperature: a = 7.705 Å, b = 12.682 Å and c = 17.821 Å (Morris et al., Chemistry of Materials, 2013; COD 4001810). The relaxed volume is 6.0% larger. In the measured cell, the relaxed fractional coordinates put every atom within 0.17 Å of its measured place. One Cs atom's nearest Cs in the measured crystal lies at 4.33 Å, and in the relaxed one those two lie 4.64 Å apart. Either the calculation or the measurement may be at fault, since published coordinates are often much less sure than the cell."], "notes_on_the_results": {"notes": ["Relaxed Cs₂CdGe₃Se₈: space group P2_12_12_1, 56 atoms in the primitive cell, 32.97 Å³ per atom, 4.42 g/cm³", "Neighbours: Cs1 has 10 Se at 3.65 to 4.49 Å and 5 Ge at 4.46 to 4.76 Å [1 more Se at 4.97 Å]. Cs2 has 9 Se at 3.67 to 4.00 Å. Cd has 4 Se (3 at 2.65 and 1 at 2.67 Å) [CdSe₄ tetrahedron, angles 99 to 116°]. Ge1, Ge2 and Ge3 have 4 Se at 2.30 to 2.42 Å [GeSe₄ tetrahedron, angles 97 to 117°]. Se1 and Se7 have 2 Ge at 2.37 to 2.42 Å (83 to 102° apart) and 3 Cs at 3.81 to 4.36 Å. Se2 has 2 Ge at 2.38 and 2.42 Å (103° apart) and 3 Cs (1 at 3.75, 1 at 3.89 and 1 at 4.49 Å). Se3 and Se6 have 1 Ge at 2.30 to 2.32 Å, 1 Cd at 2.65 Å (Ge–Se–Cd 97 to 105°) and 2 Cs at 3.65 to 3.83 Å. Se4 has 1 Ge at 2.30 Å, 1 Cd at 2.67 Å (Ge–Se–Cd 97°) and 3 Cs (1 at 3.84, 1 at 3.95 and 1 at 4.00 Å). Se5 has 2 Ge at 2.39 and 2.40 Å (83° apart) and 2 Cs at 3.92 and 4.14 Å. Se8 has 1 Ge at 2.30 Å, 1 Cd at 2.65 Å (Ge–Se–Cd 104°) and 1 Cs at 3.72 Å. The shortest Ge–Ge distance is 3.18 Å and Cd–Ge 3.70 Å.", "Formation energy: −0.782 eV per atom, from bcc Cs (space group Im-3m), hcp Cd (space group P6_3/mmc), Ge (space group Fd-3m) and trigonal Se (space group P3_121).", "Magnetism: no moments.", "r²SCAN had relaxed the crystal to 33.02 Å³ per atom.", "Band gap (r²SCANh): 2.59 eV, direct, at a point near k = (0, 0.17, 0). On this structure r²SCAN's gap is 2.01 eV, and direct. Here k is in the reciprocal axes of the conventional cell."]}, "run_times": {"this_calculation": ["The learned potential PET-MAD, first guess at the structure, which DFT may not use (56 atoms): 22 s on 4 vCPUs (AMD EPYC).", "r²SCAN single point, 4 runs (56 atoms): from 84 s to 98 s (both of those: 45 k-points) on 16 vCPUs, summing to 5.9 min.", "r²SCAN single point, 2 runs (56 atoms, 2 k-points): 58 to 60 s each on 4 vCPUs (Intel Xeon).", "r²SCAN relaxation, 3 runs (56 atoms, 6 steps): from 31 s (2 k-points) to 3.6 min (45 k-points) on 16 vCPUs, summing to 5.0 min.", "r²SCANh relaxation (56 atoms, 2 k-points, 6 steps): 2.6 min on 32 vCPUs (Intel Xeon).", "r²SCANh single point (56 atoms, 2 k-points): 59 s on 32 vCPUs (AMD EPYC).", "r²SCAN single point with band energies, 3 runs (56 atoms, 6 k-points): from 57 s (bands at 10 k-points) to 1.9 min (bands at 8 k-points) on 16 vCPUs, summing to 4.5 min.", "r²SCANh single point with band energies (56 atoms, 4 k-points, bands at 3 k-points): 10 min on 32 vCPUs (Intel Xeon).", "Together these used 12 vCPU-hours."]}}